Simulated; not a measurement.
{"film": "Ir", "face": "Ir(100)", "precursor": "Ir(CH2CHCH2)(CO)3", "co_reactants": ["O2", "H2"], "about": "A calculated cycle of thermal atomic layer deposition (ALD), in growth on one face of the film itself, so it says nothing of nucleation on another material. Its values are calculated, and use a measurement only where they say so. The precursor and the process may never have been tried, and volatility wasn't calculated. * marks an adsorbed species, (g) a gas and (s) a solid. Formulas show which atoms are joined, and no multiple bonds.", "caveat": "In rev-vdW-DF2's tests of this slab with Cl, CO and an adatom, a finer k-mesh than the energies' moved an energy of adsorption by up to 0.009 eV (0.5%), a wider cell (where the site was the same) by 0.02 eV (0.9%), and more held layers by 0.06 eV (3.3%), where the percentages are of those energies' mean size. This face is as it was cut. A real clean Ir(100) takes on a denser, nearly hexagonal top layer, which many adsorbates undo, and which wasn't calculated.", "series": ["Thermal ALD on Ir(100) with O2 and then H2, in which the metal's precursor changes", "Thermal ALD on Ir(100) from Ir(CH2CHCH2)(CO)3, in which the co-reactant changes", "Thermal ALD from Ir(CH2CHCH2)(CO)3 and O2 and then H2, in which the film or its face changes"], "conditions": "Ir(CH2CHCH2)(CO)3 at 10 Pa for 2 s, then O2 at 100 Pa for 10 s, then H2 at 100 Pa for 10 s, each followed by 5 s in vacuum.", "method": {"slab": "The slab was cut from the crystal at rev-vdW-DF2's lattice (a = 3.859 Å), and is 7.7 Å thick, with its lowest 60% of atoms held. In rev-vdW-DF2 its surface energy is 22% above that of the lowest face that was tried, (111).", "dft": "Plane-wave PAW DFT in our DFT code. Each adsorbed fragment and each step was calculated alone on a slab about 11 to 14 Å wide. Learned potentials proposed poses and paths, and rev-vdW-DF2 gave the structures and the adsorbates' harmonic vibrations. r²SCAN+rVV10, optB88-vdW and RPBE are single points on those. optB88-vdW is close kin to rev-vdW-DF2, so their agreement shows little. RPBE has no dispersion, and can leave a molecule unbound on those structures, which acts as a false barrier to its landing, so its kinetics means little for bulky precursors.", "network": "The steps were listed by rule: the loss of each ligand, the scissions of small fragments, chosen transfers of H and of ligands, and the ways to volatile products. A step outside that list may be faster. A metal complex or silane that any of our cycles doses is taken only in the pose in which it lands, even where a step makes it on the face. Some have a form that is lower by 0.2 to about 2 eV, so such a step can be far too slow. A larger ligand breaks down only by the one or two routes that a rough search with the learned potential PET-MAD found easiest, and takes H in one order. That choice matters: for one Ru precursor, adding other cycles' carbon fragments cut the growth 7 to 600 times, and the precursor's own deposition thousands of times.", "rates": "Harmonic transition-state theory, on the adsorbates' own modes less a saddle's lowest, with those under 50 cm⁻¹ raised to that, and ideal gases with their full entropy. There's no tunnelling, and equivalent paths count once. Diffusion and a molecule's landing in its adsorbed state are assumed to have no barrier. An atom joins or leaves a solid, with no barrier, as a bare adatom. On a flat face a lone one usually lies well above the solid, so the last ligand may leave more easily at a real step or island. A metal atom can also do so with one of the face's O, as at a kink, and in a further run with one halogen. Either can give etching, which may or may not be real. Where DFT's layers of a compound film's own elements, or of Al or Zn, gather into islands, atoms also pass straight between those and the solids, which can speed etching as well as growth, though a step's values are a lone adatom's. Other atoms first have to leave theirs.", "simulation": "Our own mean-field rate equations, with 15 sites a nm² and nothing fitted to measurements, ran from the clean face for up to 100 cycles. Residues can go on building up for thousands, so even a growth that isn't marked as still changing may later fall, or stop. By-products never return, one with a metal, Si or B but no C or H leaves no faster than its vapour pressure in that functional allows (where it isn't also a reactant, and the calculated solids and 100 Pa of O2 can make it up; RPBE's is often many powers of ten above the others', and can give false etching), and the face keeps its structure. In a cycle, residues stay on top and block the face, and a solid that their chemical potentials favour is only noted. The precursor was also run by itself, on the steps that all its cycles on this face share, and once more with its metal's carbides, nitrides, oxides and phosphides free to grow and one atomic layer of the film within reach. Any carbon of its own can also become graphite, with no barrier, in a third such run, and in no other. In those three its own O, and its N except on a nitride, are crowded as its other fragments are. No other solid has a surface of its own, so the model can miss the growth of an oxide that ends a real window. The cycles ended sooner only where they repeated exactly, or were very slow to integrate. Any others are marked as still changing if their deposit varied by over 5% plus 0.005 atoms a nm² in the last 30, unless they swing. A swing's mean can depend on the time steps. Bare foreign adatoms that are under 1e-20 a site name no solid, unless the face also holds islands of them, or bare carbon chains.", "crowding": "A fragment's binding weakens as in DFT's layers of it, or of one with the same two or more atoms other than H, and steeply beyond the densest, which a small cell can make too sharp for a large ligand. Any other, and NH3, is raised by the layer's spreading pressure times its van der Waals footprint, and if it's volatile by at most its binding. Any attraction in DFT's layers is left out, unless single atoms gather into islands. A gas with a calculated vapour pressure counts as volatile above 1e-4 Pa, a sharp switch that can itself start or stop the growth. Only this cycle's own layers lend their curves, so another cycle on this face may crowd the same fragment differently. A molecule that may lie on top of the layer takes almost no room, so one that evaporates slowly can pile up past a layer. A metal complex's saddle is raised as its reactants are, and any other by the mean of its two sides. There are no hydrogen bonds between unlike species, so NH3 and H2O are hindered too much. In 5678 of our rev-vdW-DF2 calculations of a fragment or a saddle in a layer of another, made after this rule was chosen, the mean rise was 0.52 eV, and 0.80 eV by this rule, whose mean error was 0.50 eV (77% of the rises' mean size). 40% of those layers were of O, CO, Cl or F, and 75% on pure metals. A full layer can jam, since a step's products need their whole size in it, which can give a false lack of growth. Growth can be very sensitive to those sizes: making one residue 7% smaller cut one cycle's a hundredfold, and giving fragments that differ only in H their own sizes, in place of one, moved some onsets by over 200 K, in several functionals alike. The model also assumes that H crowds only H, that bare metal atoms crowd only each other, that a co-reactant's own O, N, halogen, Si, B, Al or Zn species crowd only each other (but for O beside a halide or oxide precursor), and that all the rest crowd each other. In DFT's layers those groups do crowd each other. The assumption stands in for a real layer's defects and for reactions on top of it, so the groups' amounts can add up to more than a real face holds. One further run has a single group. Where a layer was calculated in two cells, and its lone fragment binds more strongly in the wider one than in the narrower, that gain is left out, as is any smaller repulsion."}, "checks_against_measurements": ["This model missed our pass mark against published processes (70% of each outcome right, and temperatures within 50 K, better than guessing their median and 75% in order). So did an earlier version, whose cases guided its changes. It ran at its own doses, on flat faces, and is fitted to no case, but wasn't built blind to any. Growth counted, self-limited or not, at any temperature that the paper tried, unless one foreign solid stayed favoured. The figures are rev-vdW-DF2's. Its new cases are too few for a pass. Of 6 processes that grew the metal, it grew it in 3, but all of those are just old cases with one more dose. In 6 that grew an oxide or a nitride, it grew no metal, but nothing else either. For 7 precursors, its temperatures of decomposition were a mean 219 K from the published ones (42% of the absolute temperature; +162 K with its sign), or 120 K (23%; +40 K) if their carbon can become graphite, against 85 K for guessing their median. Many of the published ones are only upper bounds, and one is disputed. On the old cases, which are no test of the changes, it grew the metal in 19 of the 24 that did (RPBE in 4, and rev-vdW-DF2 in 2 if every adsorbate crowds every other), and wrongly in 3 of the 11 that didn't. It was off by 78 K (16%; +58 K) in 18 lowest reported temperatures of growth, against 47 K for guessing, and by 267 K (50%; +255 K) in 8 of decomposition, or 126 K (24%; +37 K) with graphite, against 86 K. Temperatures outside 50 to 650 °C count as those ends, and without graphite 9 of the 15 precursors didn't decompose below 650 °C. Most of the processes that grew the metal burn the ligands of Ru, Rh or Ir, and none confirms the model's growth from a chloride, or of a silicide or an aluminide.", "The model also missed our pass mark on published processes for Co, Cu, Ni, Pt, W and four nitrides, with no silicide or aluminide among them. They were listed beforehand, but the model was then changed after runs on closely related cycles, and a few weren't calculated. In rev-vdW-DF2 it grew the metal in 13 of 15 that did (7 if every adsorbate crowds every other, and 4 in RPBE), though two of those were only a Cu precursor's own decomposition. The count stayed at 13 until more of nitrogen's steps were added, which made it 14, but that came after these results had been seen, so the gain is no test. It grew the metal in just 2 of 12 more that had been set aside as poorer tests. It grew a conducting nitride in 2 of 10 that did, and only from 450 °C. Of 28 that gave an oxide, another nitride or nothing, it wrongly grew the conductor in 11 (4 with that crowding), and nothing in 14. With O₂ or O₃ as the only co-reactant, all 12 processes of Co, Cu, Ni and W really gave oxides, but it gave the metal in 7. It was off by a mean 122 K (23% of the absolute temperature; +89 K with its sign) in 11 lowest reported temperatures of growth, most of all on the nitrides, against 79 K for guessing their median. In 11 temperatures of decomposition, many only bounds and none on Cu or Ni, it was off by 264 K (51%; +264 K), or 135 K (26%; +84 K) with graphite, against 66 K. Those figures count as 650 °C the 2 that didn't grow below that, and the 7 that didn't decompose (1 with graphite).", "Against the tabulated enthalpies of 26 whole reactions of 12 precursors (halides, carbonyls and RuO₄), for each molecule of precursor, the mean absolute error was 1.57 eV (47% of the mean size) in rev-vdW-DF2, 1.59 (47%) in r²SCAN+rVV10, 1.94 (57%) in optB88-vdW and 1.76 (52%) in RPBE. Every one was too far uphill in every method, so the methods' spread doesn't show this error. VASP repeated three of them in all but RPBE, and was a further 0.05 to 0.36 eV uphill (2% to 13% of the error). In rev-vdW-DF2, 93 differences between them of over 0.3 eV (5.1 on average) were 15% off, and 95% had the right sign. So rev-vdW-DF2 missed our pass mark (0.5 eV and 15%). For 3 that burn two precursors' ligands, the mean absolute error was 5.53 eV (8.9% of the mean size) in rev-vdW-DF2, 4.46 (7.1%) in r²SCAN+rVV10, 5.67 (9.1%) in optB88-vdW and 4.88 (7.8%) in RPBE. So rev-vdW-DF2 missed our pass mark (the same).", "Against 15 barriers of small molecules on Ru, Rh, Ir and NiAl, derived from measurements (three are those of functionals that match molecular beams, one of them RPBE), the mean absolute error was 0.41 eV (46% of the mean size) in rev-vdW-DF2, 0.50 (55%) in r²SCAN+rVV10, 0.35 (39%) in optB88-vdW and 0.16 (18%) in RPBE. On average rev-vdW-DF2 put the 7 from the gas 0.56 eV (77%) too low, the 5 splittings on the surface 0.29 eV (31%) too low and the 3 recombinations 0.28 eV (22%) too high. In rev-vdW-DF2, 29 differences between them of over 0.2 eV (0.87 on average) were 58% off, and 86% had the right sign. So rev-vdW-DF2 missed our pass mark (0.2 eV and 25%, with differences under 50% off and 85% right in sign). RPBE met it. Trends between faces are barely tested. No measured case had a halogen, a precursor or a large ligand, or was on Mo or a silicide.", "Against 9 binding energies of H, O and small molecules on Ru, Rh and Ir, derived from measurements, the mean absolute error was 0.33 eV (29% of the mean size) in rev-vdW-DF2, 0.49 (43%) in r²SCAN+rVV10, 0.33 (29%) in optB88-vdW and 0.29 (25%) in RPBE. In rev-vdW-DF2, all of them were too strong. RPBE's error is mostly that of NH₃ and two alkanes, which it binds too weakly or not at all. In rev-vdW-DF2, 7 differences between them of over 0.2 eV (0.61 on average) were 25% off, and 100% had the right sign. So rev-vdW-DF2 missed our pass mark (0.2 eV and 25%, with differences under 50% off and 85% right in sign). Trends between faces are barely tested. No measured case had a halogen, a precursor or a large ligand, or was on Mo or a compound."], "this_network": {"fragments": 61, "steps": {"with a saddle": 114, "with no saddle on their lowest proposed path": 3, "with an estimated top": 3, "dropped, since a fragment of theirs falls apart by itself": 1, "left out for want of a value": 1}, "layers": 11, "left_out": ["C2H5* → CH3* + CH2*"]}, "how_steps_are_given": "Each functional's list is the reaction energy and the barrier (electronic, in eV), and log10 of the rate constant per second at 200, 300 and 400 °C. All are for the bare face, and count from reactants that lie apart, so crowding changes them. A rate is the constant times each reactant's coverage, and a landing's is for one site at its dose's pressure. The bonds and the prefactor are rev-vdW-DF2's, and the prefactor goes with the electronic barrier at 300 °C. The lists of fastest steps rank only scissions, chosen transfers and desorption, and not additions or most other reverse steps, which may be faster.", "cycle": {"simulation": "rev-vdW-DF2's at 175 °C", "outcome": "self-limited growth", "its last cycle's balance for each Ir atom, to two figures, without traces but with side reactions, which an endless supply of gas can make huge": "Ir(CH2CHCH2)(CO)3(g) + 1.7 H2(g) + 5 O2(g) → Ir(s) + 3 CO2(g) + 3 CO(g) + 4.2 H2O(g)", "route": "One closed route along that cycle's net flows, for one unit of Ir. Others run beside it, so its net reaction needn't be the balance. On balance this route takes up no H2.", "net": {"reaction": "Ir(CH2CHCH2)(CO)3(g) + 17/4 O2(g) → Ir(s) + 3 CO2(g) + 3 CO(g) + 5/2 H2O(g)", "electronic energy, and free energy at 200, 300 and 400 °C with each gas at 1 bar, in eV": {"rev-vdW-DF2": [-16.11, -18.16, -18.57, -18.99], "r²SCAN+rVV10": [-15.82, -17.87, -18.28, -18.7], "optB88-vdW": [-16.15, -18.19, -18.61, -19.02], "RPBE": [-15.78, -17.82, -18.24, -18.65]}, "agreement": "The functionals agree on the sign at 300 °C, where they differ by up to 0.37 eV, or 2% of its mean size.", "by_other_methods": {"about": "Enthalpy at 298 K, partly from measurement. The gases and the solid's free atoms are in each method, in Gaussians, with rev-vdW-DF2's vibrations. The atoms condense by their elements' measured enthalpies of sublimation (CRC Handbook, 2000), and a compound forms from its elements in rev-vdW-DF2. It has no spin–orbit coupling, whose lowering of a heavy atom would put deposition further downhill. No rate or simulation uses it. Against the tabulated enthalpies of 12 reductions of gaseous halides and oxides by H₂, the mean absolute error was 0.46 eV (20% of the mean size) in ωB97M-V, 0.55 (23%) in ωB97M(2) and 0.35 (15%) in CCSD(T). So ωB97M-V missed our pass mark (0.5 eV and 15%). On the 26 reactions by which the slabs' methods were checked, the mean absolute error was 0.72 eV (21% of the mean size) in ωB97M-V, 0.85 (25%) in ωB97M(2) and 0.32 (9.4%) in CCSD(T). On the 3 that burn ligands, the mean absolute error was 1.68 eV (2.7% of the mean size) in ωB97M-V, 1.68 (2.7%) in ωB97M(2) and 0.32 (2.1%) in CCSD(T) (on the 1 that gave a value). No scored case had Rh or Ir.", "enthalpy_at_25_°C_eV": {"CCSD(T)": -17.86, "ωB97M-V": -17.74, "ωB97M(2)": -16.95}}}, "doses": [{"dose": "Ir(CH2CHCH2)(CO)3", "sum": "Ir(CH2CHCH2)(CO)3(g) → Ir(s) + CHCHCH* + 3 CO(g) + H2(g)", "steps": [{"step": "Ir(CH2CHCH2)(CO)3(g) → Ir(CH2CHCH2)(CO)3*", "rev-vdW-DF2": [-5.11, 0.0, 3.7, 3.6, 3.6], "r²SCAN+rVV10": [-5.78, 0.0, 3.7, 3.6, 3.6], "optB88-vdW": [-5.0, 0.0, 3.7, 3.6, 3.6], "RPBE": [-2.99, 0.0, 3.7, 3.6, 3.6]}, {"step": "Ir(CH2CHCH2)(CO)3* → Ir(CH2CHCH)(CO)3* + H*", "rev-vdW-DF2": [-0.47, 0.5, 9.5, 10.1, 10.5], "r²SCAN+rVV10": [-0.56, 0.44, 10.2, 10.7, 11.0], "optB88-vdW": [-0.38, 0.66, 7.9, 8.8, 9.4], "RPBE": [-0.38, 0.63, 8.1, 9.0, 9.6], "bonds_at_the_saddle": "C–H 1.45 Å", "log10_prefactor": 14.5}, {"step": "Ir(CH2CHCH)(CO)3* → Ir(CO)3* + CH2CHCH*", "rev-vdW-DF2": [-0.39, 0.14, 11.3, 11.6, 11.7], "r²SCAN+rVV10": [-0.52, 0.13, 11.4, 11.6, 11.8], "optB88-vdW": [-0.35, 0.13, 11.3, 11.6, 11.8], "RPBE": [-0.43, 0.12, 11.5, 11.8, 11.9], "bonds_at_the_saddle": "Ir–C 2.59 Å", "log10_prefactor": 12.8}, {"step": "Ir(CO)3* → Ir(CO)2* + CO*", "rev-vdW-DF2": [-0.24, 0.15, 11.9, 12.1, 12.4], "r²SCAN+rVV10": [-0.27, 0.14, 11.9, 12.2, 12.4], "optB88-vdW": [-0.3, 0.1, 12.4, 12.6, 12.7], "RPBE": [-0.46, 0.02, 13.0, 13.1, 13.1], "bonds_at_the_saddle": "Ir–C 2.49 Å", "log10_prefactor": 13.5}, {"step": "Ir(CO)2* → Ir(CO)* + CO*", "note": "Its top is the highest of several saddles.", "rev-vdW-DF2": [-0.19, 0.08, 11.7, 11.9, 11.9], "r²SCAN+rVV10": [-0.24, 0.09, 11.7, 11.8, 11.9], "optB88-vdW": [-0.21, 0.1, 11.6, 11.7, 11.8], "RPBE": [-0.19, 0.19, 10.6, 11.0, 11.2], "bonds_at_the_saddle": "Ir–C 2.16 Å", "log10_prefactor": 12.6}, {"step": "CH2CHCH* → CHCHCH* + H*", "rev-vdW-DF2": [-0.57, 0.08, 12.8, 12.9, 12.9], "r²SCAN+rVV10": [-0.63, 0.07, 13.0, 13.0, 13.0], "optB88-vdW": [-0.56, 0.1, 12.6, 12.7, 12.7], "RPBE": [-0.53, 0.1, 12.6, 12.7, 12.8], "bonds_at_the_saddle": "C–H 1.47 Å", "log10_prefactor": 13.6}, {"step": "Ir(CO)* → Ir* + CO*", "rev-vdW-DF2": [-0.05, 0.49, 7.5, 8.4, 9.0], "r²SCAN+rVV10": [-0.08, 0.48, 7.6, 8.4, 9.0], "optB88-vdW": [-0.08, 0.49, 7.5, 8.3, 9.0], "RPBE": [0.03, 0.63, 6.0, 7.1, 7.9], "bonds_at_the_saddle": "Ir–C 2.40 Å", "log10_prefactor": 12.6}, {"step": "CO* → CO(g)", "times": "3", "rev-vdW-DF2": [2.24, 2.24, -7.5, -3.5, -0.7], "r²SCAN+rVV10": [2.48, 2.48, -10.0, -5.6, -2.5], "optB88-vdW": [2.2, 2.2, -7.1, -3.2, -0.4], "RPBE": [1.87, 1.87, -3.6, -0.3, 2.0], "log10_prefactor": 16.2}, {"step": "2 H* → H2*, with no saddle by assumption", "note": "Many starts of H2* fell apart as they relaxed on the learned potential PET-MAD, so the simulation lets it split and rejoin with no saddle, beside any path that has one. DFT didn't test that.", "reaction_energy_eV": {"rev-vdW-DF2": 1.24, "r²SCAN+rVV10": 1.51, "optB88-vdW": 1.13, "RPBE": 1.04}}, {"step": "H2* → H2(g)", "rev-vdW-DF2": [0.05, 0.05, 11.7, 11.6, 11.6], "r²SCAN+rVV10": [0.07, 0.07, 11.5, 11.5, 11.4], "optB88-vdW": [0.06, 0.06, 11.5, 11.5, 11.5], "RPBE": [-0.03, 0.0, 12.6, 12.3, 12.2], "log10_prefactor": 12.1}, {"step": "Ir* → Ir(s)", "reaction_energy_eV": {"rev-vdW-DF2": -0.85, "r²SCAN+rVV10": -0.91, "optB88-vdW": -0.74, "RPBE": -0.7}}]}, {"dose": "O2", "sum": "CHCHCH* + 17/4 O2(g) → 3 CO2(g) + 3/2 H2O(g) + O*", "steps": [{"step": "CHCHCH* → C2H2* + CH*", "rev-vdW-DF2": [-0.63, 0.96, 3.3, 5.0, 6.2], "r²SCAN+rVV10": [-0.71, 0.93, 3.6, 5.2, 6.4], "optB88-vdW": [-0.52, 1.0, 2.8, 4.6, 5.9], "RPBE": [-0.61, 0.99, 3.0, 4.8, 6.0], "bonds_at_the_saddle": "C–C 2.02 Å", "log10_prefactor": 13.4}, {"step": "O2(g) → O2*", "times": "17/4", "rev-vdW-DF2": [-2.0, 0.0, 5.2, 5.1, 5.1], "r²SCAN+rVV10": [-1.94, 0.0, 5.2, 5.1, 5.1], "optB88-vdW": [-2.02, 0.0, 5.2, 5.1, 5.1], "RPBE": [-1.32, 0.0, 5.2, 5.1, 5.1]}, {"step": "O2* → 2 O*, with no saddle by assumption", "times": "17/4", "note": "Many starts of O2* fell apart as they relaxed on the learned potential PET-MAD, so the simulation lets it split and rejoin with no saddle, beside any path that has one. DFT didn't test that.", "reaction_energy_eV": {"rev-vdW-DF2": -2.23, "r²SCAN+rVV10": -2.42, "optB88-vdW": -2.26, "RPBE": -2.06}}, {"step": "C2H2* + O* → CHCHO*", "rev-vdW-DF2": [0.42, 1.32, -1.3, 1.1, 2.9], "r²SCAN+rVV10": [0.38, 1.36, -1.8, 0.8, 2.6], "optB88-vdW": [0.41, 1.33, -1.4, 1.1, 2.8], "RPBE": [0.44, 1.35, -1.7, 0.8, 2.6], "bonds_at_the_saddle": "C–O 1.91 Å", "log10_prefactor": 12.7}, {"step": "CHCHO* → CHCO* + H*", "rev-vdW-DF2": [-0.21, 0.59, 7.4, 8.4, 9.1], "r²SCAN+rVV10": [-0.15, 0.69, 6.3, 7.5, 8.3], "optB88-vdW": [-0.16, 0.63, 7.0, 8.1, 8.8], "RPBE": [-0.39, 0.5, 8.4, 9.2, 9.8], "bonds_at_the_saddle": "C–H 1.14 Å", "log10_prefactor": 13.6}, {"step": "CHCO* + O* → CHC(O)O*", "note": "Its lowest proposed path had no saddle. Any further barrier is the height of a pose on that path over the lowest one.", "rev-vdW-DF2": [-0.08, 0.49, 8.3, 9.3, 10.1], "r²SCAN+rVV10": [-0.13, 0.49, 8.3, 9.3, 10.1], "optB88-vdW": [-0.1, 0.43, 8.9, 9.8, 10.5], "RPBE": [-0.11, 0.45, 8.7, 9.7, 10.4], "log10_prefactor": 13.6}, {"step": "CHC(O)O* + O* → CC(O)O* + OH*", "rev-vdW-DF2": [0.2, 0.73, 6.4, 7.6, 8.4], "r²SCAN+rVV10": [0.21, 0.77, 6.0, 7.2, 8.0], "optB88-vdW": [0.29, 0.79, 5.8, 7.0, 7.9], "RPBE": [0.06, 0.81, 5.5, 6.8, 7.7], "bonds_at_the_saddle": "C–H 1.38 Å, H–O 1.26 Å", "log10_prefactor": 14.0}, {"step": "CC(O)O* → CO2* + C*", "rev-vdW-DF2": [-0.49, 0.61, 7.7, 8.8, 9.6], "r²SCAN+rVV10": [-0.72, 0.63, 7.5, 8.6, 9.4], "optB88-vdW": [-0.42, 0.59, 7.9, 8.9, 9.7], "RPBE": [-0.15, 0.55, 8.3, 9.3, 10.0], "bonds_at_the_saddle": "C–C 2.05 Å", "log10_prefactor": 14.1}, {"step": "CO2* → CO2(g)", "times": "3", "rev-vdW-DF2": [0.3, 0.3, 13.0, 13.1, 13.1], "r²SCAN+rVV10": [0.59, 0.59, 10.5, 11.6, 12.3], "optB88-vdW": [0.24, 0.24, 13.0, 13.1, 13.1], "RPBE": [-0.64, 0.0, 13.0, 13.1, 13.1], "log10_prefactor": 15.7}, {"step": "CH* + O* → HCO*", "rev-vdW-DF2": [0.26, 0.91, 2.9, 4.6, 5.8], "r²SCAN+rVV10": [0.32, 1.0, 1.9, 3.8, 5.1], "optB88-vdW": [0.23, 0.84, 3.7, 5.2, 6.3], "RPBE": [0.28, 0.93, 2.7, 4.4, 5.7], "bonds_at_the_saddle": "C–O 1.99 Å", "log10_prefactor": 12.6}, {"step": "HCO* → CO* + H*", "rev-vdW-DF2": [-0.87, 0.71, 7.1, 8.4, 9.3], "r²SCAN+rVV10": [-0.95, 0.84, 5.7, 7.2, 8.3], "optB88-vdW": [-0.91, 0.65, 7.7, 8.9, 9.7], "RPBE": [-1.19, 0.41, 10.3, 11.0, 11.5], "bonds_at_the_saddle": "C–H 1.17 Å", "log10_prefactor": 14.6}, {"step": "2 OH* → H2O* + O*", "times": "3/2", "rev-vdW-DF2": [0.47, 0.47, 9.8, 10.8, 11.4], "r²SCAN+rVV10": [0.59, 0.59, 8.5, 9.7, 10.6], "optB88-vdW": [0.47, 0.47, 9.8, 10.8, 11.3], "RPBE": [0.35, 0.35, 10.9, 11.2, 11.5], "bonds_at_the_saddle": "O–H 1.22 Å, H–O 1.22 Å", "log10_prefactor": 14.9}, {"step": "H2O* → H2O(g)", "times": "3/2", "rev-vdW-DF2": [0.56, 0.56, 9.5, 10.3, 10.9], "r²SCAN+rVV10": [0.72, 0.72, 7.8, 9.0, 9.7], "optB88-vdW": [0.56, 0.56, 9.5, 10.3, 10.9], "RPBE": [0.14, 0.14, 13.0, 13.1, 13.1], "log10_prefactor": 15.3}, {"step": "C* + O* → CO*", "rev-vdW-DF2": [-0.7, 1.42, -2.4, 0.2, 2.1], "r²SCAN+rVV10": [-0.64, 1.54, -3.7, -0.9, 1.2], "optB88-vdW": [-0.81, 1.34, -1.6, 0.9, 2.7], "RPBE": [-1.04, 1.44, -2.6, 0.1, 2.0], "bonds_at_the_saddle": "C–O 2.00 Å", "log10_prefactor": 12.7}, {"step": "CO* + O* → CO2*", "times": "2", "rev-vdW-DF2": [0.86, 0.95, 2.3, 4.0, 5.2], "r²SCAN+rVV10": [0.84, 1.04, 1.4, 3.3, 4.6], "optB88-vdW": [0.95, 1.0, 1.4, 3.2, 4.5], "RPBE": [1.14, 1.14, -0.6, 1.6, 3.1], "bonds_at_the_saddle": "C–O 1.71 Å", "log10_prefactor": 12.4}, {"step": "H* + O* → OH*", "times": "2", "rev-vdW-DF2": [-0.02, 0.82, 5.0, 6.5, 7.5], "r²SCAN+rVV10": [-0.02, 0.93, 3.8, 5.5, 6.7], "optB88-vdW": [-0.04, 0.86, 4.6, 6.1, 7.2], "RPBE": [-0.07, 0.84, 4.8, 6.2, 7.3], "bonds_at_the_saddle": "O–H 1.40 Å", "log10_prefactor": 13.6}]}, {"dose": "H2", "sum": "H2(g) + O* → H2O(g)", "steps": [{"step": "H2(g) → H2*", "rev-vdW-DF2": [-0.05, 0.0, 5.8, 5.7, 5.7], "r²SCAN+rVV10": [-0.07, 0.0, 5.8, 5.7, 5.7], "optB88-vdW": [-0.06, 0.0, 5.8, 5.7, 5.7], "RPBE": [0.03, 0.03, 5.8, 5.7, 5.7]}, {"step": "H2* → 2 H*, with no saddle by assumption", "note": "Many starts of H2* fell apart as they relaxed on the learned potential PET-MAD, so the simulation lets it split and rejoin with no saddle, beside any path that has one. DFT didn't test that.", "reaction_energy_eV": {"rev-vdW-DF2": -1.24, "r²SCAN+rVV10": -1.51, "optB88-vdW": -1.13, "RPBE": -1.04}}, {"step": "H* + O* → OH*", "times": "2", "values": "as above"}, {"step": "2 OH* → H2O* + O*", "values": "as above"}, {"step": "H2O* → H2O(g)", "values": "as above"}]}]}, "competing_reactions": {"fastest_steps_of_each_reactant_and_ligand": {"Ir(CH2CHCH2)(CO)3*": [{"step": "Ir(CH2CHCH2)(CO)3* → Ir(CH2CHCH2)(CO)* + 2 CO*, with no saddle by assumption", "note": "Many starts of Ir(CH2CHCH2)(CO)3* fell apart as they relaxed on the learned potential PET-MAD, so the simulation lets it split and rejoin with no saddle, beside any path that has one. DFT didn't test that.", "reaction_energy_eV": {"rev-vdW-DF2": -0.91, "r²SCAN+rVV10": -1.05, "optB88-vdW": -0.92, "RPBE": -1.1}}, {"step": "Ir(CH2CHCH2)(CO)3* → Ir(CH2CHCH2)(CO)2* + CO*", "rev-vdW-DF2": [-0.4, 0.08, 12.3, 12.4, 12.5], "r²SCAN+rVV10": [-0.45, 0.06, 12.5, 12.6, 12.7], "optB88-vdW": [-0.43, 0.07, 12.4, 12.5, 12.6], "RPBE": [-0.59, 0.04, 12.7, 12.7, 12.8], "bonds_at_the_saddle": "Ir–C 2.50 Å", "log10_prefactor": 13.1}, {"step": "Ir(CH2CHCH2)(CO)3* → Ir(CH2CHCH)(CO)3* + H*", "values": "as above"}, {"step": "Ir(CH2CHCH2)(CO)3* → Ir(CH2CHCH2)(CO)3(g)", "rev-vdW-DF2": [5.11, 5.11, -34.2, -24.8, -18.2], "r²SCAN+rVV10": [5.78, 5.78, -41.3, -30.7, -23.2], "optB88-vdW": [5.0, 5.0, -33.0, -23.8, -17.4], "RPBE": [2.99, 2.99, -11.7, -6.2, -2.4], "log10_prefactor": 20.1}], "O2*": [{"step": "O2* → 2 O*", "rev-vdW-DF2": [-2.23, 0.08, 12.4, 12.5, 12.6], "r²SCAN+rVV10": [-2.42, 0.14, 11.7, 11.9, 12.1], "optB88-vdW": [-2.26, 0.06, 12.6, 12.7, 12.8], "RPBE": [-2.06, 0.08, 12.3, 12.5, 12.6], "bonds_at_the_saddle": "O–O 1.61 Å", "log10_prefactor": 13.2}, {"step": "O2* → O2(g)", "rev-vdW-DF2": [2.0, 2.0, -4.0, -0.4, 2.1], "r²SCAN+rVV10": [1.94, 1.94, -3.5, 0.0, 2.5], "optB88-vdW": [2.02, 2.02, -4.3, -0.6, 1.9], "RPBE": [1.32, 1.32, 3.2, 5.5, 7.1], "log10_prefactor": 17.1}], "H2*": [{"step": "H2* → 2 H*, with no saddle by assumption", "values": "as above"}, {"step": "H2* → H2(g)", "values": "as above"}], "CH2CHCH2*": [{"step": "CH2CHCH2* → CH2CHCH* + H*", "rev-vdW-DF2": [-0.36, 0.31, 10.9, 11.3, 11.6], "r²SCAN+rVV10": [-0.56, 0.23, 11.8, 12.0, 12.2], "optB88-vdW": [-0.23, 0.39, 10.0, 10.6, 11.0], "RPBE": [-0.2, 0.38, 10.1, 10.7, 11.0], "bonds_at_the_saddle": "C–H 1.51 Å", "log10_prefactor": 14.0}, {"step": "CH2CHCH2* + O* → CH2CHCH* + OH*", "rev-vdW-DF2": [-0.39, 0.89, 4.8, 6.1, 7.1], "r²SCAN+rVV10": [-0.58, 0.93, 4.3, 5.7, 6.8], "optB88-vdW": [-0.27, 0.96, 4.0, 5.5, 6.6], "RPBE": [-0.28, 0.98, 3.7, 5.3, 6.4], "bonds_at_the_saddle": "C–H 1.40 Å, H–O 1.22 Å", "log10_prefactor": 14.0}], "CO*": [{"step": "CO* → CO(g)", "values": "as above"}, {"step": "CO* → C* + O*", "rev-vdW-DF2": [0.7, 2.12, -10.3, -6.5, -3.8], "r²SCAN+rVV10": [0.64, 2.19, -11.0, -7.1, -4.3], "optB88-vdW": [0.81, 2.15, -10.7, -6.8, -4.0], "RPBE": [1.04, 2.48, -14.2, -9.7, -6.5], "bonds_at_the_saddle": "C–O 2.00 Å", "log10_prefactor": 12.1}]}, "the_precursor_alone": {"about": "One dose and purge of the precursor on the clean face at 400 °C, in rev-vdW-DF2's simulation.", "gases_given_off_less_taken_up_per_nm2": {"CO(g)": 230, "C2H2(g)": 110, "H2(g)": 80, "Ir(CH2CHCH2)(CO)3(g)": -76}, "left_on_each_nm2": {"C*": 3.4, "CHC*": 1.9, "C2*": 1.5}, "doubt": "For its gases to leave at 400 °C, the model's crowding has to weaken their binding: C2H2's by at least 1.2 eV. On a real face they may stay, or react in another way.", "one_of_its_routes": "Ir(CH2CHCH2)(CO)3(g) → Ir(s) + 3/2 C2H2(g) + 3 CO(g) + H2(g)", "steps": [{"step": "Ir(CH2CHCH2)(CO)3(g) → Ir(CH2CHCH2)(CO)3*", "values": "as above"}, {"step": "Ir(CH2CHCH2)(CO)3* → Ir(CH2CHCH)(CO)3* + H*", "values": "as above"}, {"step": "Ir(CH2CHCH)(CO)3* → Ir(CO)3* + CH2CHCH*", "values": "as above"}, {"step": "Ir(CO)3* → Ir(CO)2* + CO*", "values": "as above"}, {"step": "Ir(CO)2* → Ir(CO)* + CO*", "values": "as above"}, {"step": "CH2CHCH* → CHCHCH* + H*", "values": "as above"}, {"step": "CHCHCH* → C2H2* + CH*", "values": "as above"}, {"step": "Ir(CO)* → Ir* + CO*", "values": "as above"}, {"step": "CO* → CO(g)", "times": "3", "values": "as above"}, {"step": "CH* → C* + H*", "times": "1/2", "rev-vdW-DF2": [0.09, 1.03, 3.5, 5.2, 6.5], "r²SCAN+rVV10": [0.01, 1.06, 3.3, 5.0, 6.3], "optB88-vdW": [0.13, 1.09, 2.9, 4.8, 6.1], "RPBE": [0.14, 1.08, 3.0, 4.8, 6.1], "bonds_at_the_saddle": "C–H 1.46 Å", "log10_prefactor": 14.3}, {"step": "CH* + C* → CHC*", "times": "1/2", "rev-vdW-DF2": [0.58, 1.93, -7.6, -4.0, -1.4], "r²SCAN+rVV10": [0.71, 2.06, -8.9, -5.1, -2.4], "optB88-vdW": [0.47, 1.88, -7.0, -3.5, -1.0], "RPBE": [0.56, 1.91, -7.3, -3.8, -1.3], "bonds_at_the_saddle": "C–C 1.95 Å", "log10_prefactor": 13.0}, {"step": "CHC* + H* → C2H2*", "times": "1/2", "rev-vdW-DF2": [-0.21, 0.73, 5.1, 6.5, 7.4], "r²SCAN+rVV10": [-0.11, 0.81, 4.2, 5.8, 6.8], "optB88-vdW": [-0.27, 0.73, 5.1, 6.5, 7.4], "RPBE": [-0.26, 0.72, 5.2, 6.6, 7.5], "bonds_at_the_saddle": "C–H 1.47 Å", "log10_prefactor": 12.9}, {"step": "C2H2* → C2H2(g)", "times": "3/2", "rev-vdW-DF2": [3.71, 3.71, -21.8, -15.0, -10.3], "r²SCAN+rVV10": [4.03, 4.03, -25.2, -17.8, -12.7], "optB88-vdW": [3.55, 3.55, -20.1, -13.6, -9.0], "RPBE": [2.96, 2.96, -13.8, -8.4, -4.6], "log10_prefactor": 17.6}, {"step": "2 H* → H2*, with no saddle by assumption", "values": "as above"}, {"step": "H2* → H2(g)", "values": "as above"}, {"step": "Ir* → Ir(s)", "values": "as above"}]}, "by_thermodynamics": {"about": "Each reactant's most favourable overall reaction by itself or with the film, whatever its rate, among the calculated solids and this network's gases, by rev-vdW-DF2's free energy at 300 °C.", "Ir(CH2CHCH2)(CO)3": {"reaction": "Ir(CH2CHCH2)(CO)3(g) → Ir(s) + 13/4 C(s) + 3/2 CO2(g) + 5/4 CH4(g)", "electronic energy, and free energy at 200, 300 and 400 °C with each gas at 1 bar, in eV": {"rev-vdW-DF2": [-3.53, -4.22, -4.36, -4.49], "r²SCAN+rVV10": [-3.64, -4.33, -4.47, -4.6], "optB88-vdW": [-3.45, -4.14, -4.28, -4.41], "RPBE": [-2.73, -3.43, -3.56, -3.69]}, "agreement": "The functionals agree on the sign at 300 °C, where they differ by up to 0.91 eV, or 22% of its mean size."}, "O2": {"reaction": "Ir(s) + O2(g) → IrO2(s)", "electronic energy, and free energy at 200, 300 and 400 °C with each gas at 1 bar, in eV": {"rev-vdW-DF2": [-2.81, -1.81, -1.61, -1.41], "r²SCAN+rVV10": [-2.98, -1.98, -1.78, -1.58], "optB88-vdW": [-3.06, -2.06, -1.87, -1.67], "RPBE": [-1.8, -0.8, -0.61, -0.41]}, "agreement": "The functionals agree on the sign at 300 °C, where they differ by up to 1.26 eV, or 86% of its mean size."}, "H2": "none"}, "decomposition_in_the_gas": {"method": "Single points in Gaussian bases in our DFT code, on PBE0-D3(BJ) structures, for the single steps that a search with the learned potential OrbMol-v2 found likeliest. Saddles have transition-state theory's rates, and bonds that break without one a ceiling, from rejoining at every collision. The rates are for 10 Pa of the vapour in 100 Pa of N2, and are forward ones alone, so less is lost where the products rejoin. Surfaces, chains and routes of several steps aren't counted, and can be far faster. Against 5 measured rates of silanes' and aluminium alkyls' eliminations at high pressure, the rates were off by a mean factor of 18.1 in ωB97M-V, 19.8 in PBE0-D3(BJ) and 86.0 in r²SCAN-D4. As free-energy barriers, in ωB97M-V, 8 differences between them of over 0.2 eV (0.68 on average) were 29% off, and 100% had the right sign. So ωB97M-V missed our pass mark (tenfold, with differences under 50% off and 85% right in sign). No transition metal's rate was checked, nor the slowing at low pressure. These rates aren't in the simulation.", "Ir(CH2CHCH2)(CO)3": {"fastest_at_400_°C": "Ir(CH2CHCH2)(CO)3 → Ir(CH2CHCH2)(CO)2 + CO", "log10 of a ceiling on the calculated channels' forward rate per second at 200, 300 and 400 °C": {"ωB97M-V": [6.3, 6.6, 6.7], "PBE0-D3(BJ)": [5.6, 6.2, 6.6], "r²SCAN-D4": [5.3, 6.1, 6.5], "ωB97M(2)": [5.9, 6.4, 6.7], "CCSD(T)": [6.3, 6.7, 6.7]}}, "O2": {"fastest_at_400_°C": "O2 → 2 O", "log10 of a ceiling on the calculated channels' forward rate per second at 200, 300 and 400 °C": {"ωB97M-V": [-48.3, -38.7, -32.0], "PBE0-D3(BJ)": [-49.1, -39.4, -32.5], "r²SCAN-D4": [-51.4, -41.2, -34.1], "ωB97M(2)": [-47.9, -38.4, -31.7], "CCSD(T)": [-45.8, -36.6, -30.2]}}, "H2": {"fastest_at_400_°C": "H2 → 2 H", "log10 of a ceiling on the calculated channels' forward rate per second at 200, 300 and 400 °C": {"ωB97M-V": [-39.8, -31.6, -25.8], "PBE0-D3(BJ)": [-38.0, -30.1, -24.5], "r²SCAN-D4": [-39.4, -31.3, -25.6], "ωB97M(2)": [-39.8, -31.6, -25.8], "CCSD(T)": [-40.2, -31.9, -26.1]}}}}, "simulated_growth": {"about": "Simulated every 25 °C. Growth is the metal's atoms a nm² in the last cycle, and counts from 0.15. It's unlimited, as in chemical vapour deposition, if it's over 30 or if a dose of the precursor by itself still deposits over a quarter as much after 200 to 1,900 s of it, on the shared steps, which lack any traps or routes that this cycle's add. That deposit may then still be changing, by tenfold or more. What one reactant deposits otherwise is named at about that share, and etching is a net loss of the metal. Such rates assume an endless supply of gas. Self-limited growth needn't be saturated, since the cycle may clear the residues that stop a reactant by itself. A window is where growth is self-limited, the metal's share of the deposit is within 9 at.% of the film's, the precursor doesn't go on depositing with its residues, and no foreign solid is named. One is named only if it's favoured at the end of every dose (in unlimited growth, of the precursor's), among the elements and the incomplete set of compounds, nearly all binary, that were calculated. The face also has to hold over one atom a nm² of each of its foreign elements, even if only in whole ligands, so a solid may be favoured within a window too. Of several, the one that gains most for each of its atoms is named, though another may be more stable. Where the cycles swing, and no solid passes that test in all of them, one that passes it in over half of them is named. All four functionals put every checked deposition from a halide, a carbonyl or RuO4 too far uphill, by about half of its enthalpy's mean size, so a lack of growth, or etching, may be false even where they agree.", "doubt": "As the precursor lands, a ligand already lets go of much of its hold on the metal, so its binding includes that, and its first barriers aren't those of the whole molecule. Whether a search finds such a form is partly chance, and can make similar precursors' binding differ by over 2 eV. The precursor's carbon has no sink in the model's main runs, so any that stays shuts the face, and limits the growth by assumption. A lack of deposition by the precursor alone, or a window's upper end, is therefore no sign that it's stable. In the other limit, if its carbon can also become graphite with no barrier, which may be too easy, the precursor alone first goes on depositing at 175 °C in rev-vdW-DF2. Only bare C atoms and chains become graphite, so any other fragments can jam the face, and delay that by over 100 K. IrO2 or IrO3 leaves as fast as its vapour pressure in the model allows at 325 to 650 °C in rev-vdW-DF2; 500 to 650 °C in r²SCAN+rVV10; 350 to 650 °C in optB88-vdW. That rate is an upper bound, and the pressure can be several powers of ten off, so any etching, onset or end of growth there is unsure. At 125 °C in rev-vdW-DF2; 150 °C in r²SCAN+rVV10; 150 °C in optB88-vdW the cycles don't settle, but swing, and their mean is given. Such swings need the model's uniform layer, and may not be real. Up to 400 °C the film is etched as IrO3 in only some functionals (50 to 400 °C in RPBE), so that may be their error. At 50 °C that gas's vapour pressure is about 1e-21 Pa in rev-vdW-DF2, 1e-30 Pa in r²SCAN+rVV10, 1e-22 Pa in optB88-vdW and 1e2 Pa in RPBE.", "rev-vdW-DF2": {"°C": [100, 150, 200, 250, 300, 350, 400], "Ir in a cycle": [0.89, 5.0, 4.9, 4.9, 6.7, 20, 68], "Ir from the precursor alone, with no sink for its carbon": [0, 0, 0.014, 0.17, 2.3, 17, 73], "Ir from the precursor alone, if its residues can form solids, and its carbon graphite, with no barrier": [0, 0.14, 5.9, 38, 440, 3800, 25000], "where_the_layer_swings_from_cycle_to_cycle_so_that_the_last_ones'_mean_is_given": "125 °C", "C left in broken ligands by its first dose": [15, 15, 13, 12, 12, 12, 10]}, "r²SCAN+rVV10": {"outcomes": {"50 to 300 °C": "self-limited growth", "325 to 650 °C": "unlimited growth, with solid C favoured"}, "°C": [100, 150, 200, 250, 300, 350, 400], "Ir in a cycle": [3.6, 4.7, 5.5, 4.9, 5.6, 11, 45], "Ir from the precursor alone, with no sink for its carbon": [0, 0, 0.008, 0.048, 0.66, 6.9, 44], "Ir from the precursor alone, if its residues can form solids, and its carbon graphite, with no barrier": [0, 0.038, 4.1, 18, 200, 1800, 11000], "where_the_layer_swings_from_cycle_to_cycle_so_that_the_last_ones'_mean_is_given": "150 °C", "C left in broken ligands by its first dose": [9.3, 15, 14, 13, 13, 12, 12]}, "optB88-vdW": {"outcomes": {"50 °C": "self-limited growth", "75 to 125 °C": "self-limited growth, with solid C favoured", "150 to 225 °C": "self-limited growth", "250 to 575 °C": "unlimited growth, with solid C favoured", "600 to 650 °C": "etching"}, "°C": [100, 150, 200, 250, 300, 350, 400], "Ir in a cycle": [0.79, 3.0, 4.9, 7.1, 22, 63, 170], "Ir from the precursor alone, with no sink for its carbon": [0, 0, 0.23, 3.1, 20, 63, 180], "Ir from the precursor alone, if its residues can form solids, and its carbon graphite, with no barrier": [0, 0.051, 5.2, 20, 230, 2200, 14000], "where_the_layer_swings_from_cycle_to_cycle_so_that_the_last_ones'_mean_is_given": "150 °C", "C left in broken ligands by its first dose": [15, 15, 14, 12, 12, 11, 9.3]}, "RPBE": {"outcomes": {"50 °C": "etching", "75 °C": "etching, with solid C favoured", "100 to 650 °C": "etching"}, "°C": [100, 150, 200, 250, 300, 350, 400], "Ir in a cycle": [-20000, -13000000, -12000000, -10000000, -8800000, -7600000, -6500000], "Ir from the precursor alone, with no sink for its carbon": [0, 0, 0.0063, 0.0071, 0, 0, 0], "Ir from the precursor alone, if its residues can form solids, and its carbon graphite, with no barrier": [0.029, 0.2, 6.5, 57, 630, 5000, 28000], "where_the_layer_swings_from_cycle_to_cycle_so_that_the_last_ones'_mean_is_given": "100 °C", "C left in broken ligands by its first dose": [11, 11, 9.8, 9.8, 8.2, 6.9, 7.0]}, "rev-vdW-DF2, if every adsorbate crowds every other": {"50 to 175 °C": "self-limited growth, with solid C favoured", "200 to 275 °C": "self-limited growth", "300 to 500 °C": "unlimited growth, with solid C favoured", "525 to 650 °C": "etching"}}, "one_simulated_cycle": {"about": "Cycle 3 of rev-vdW-DF2's simulation at 175 °C, on each nm². Only the largest amounts are given.", "doses": [{"dose": "Ir(CH2CHCH2)(CO)3", "gases_given_off_less_taken_up": {"CO(g)": 15, "H2(g)": 5.4, "Ir(CH2CHCH2)(CO)3(g)": -4.9, "C2H2(g)": 0.026, "CH3CHCH2(g)": 0.023}, "left_after_its_purge": {"CHCHCH*": 4.0, "C*": 0.76, "H*": 0.59, "CHC*": 0.54, "C2H2*": 0.29, "CH*": 0.054}}, {"dose": "O2", "gases_given_off_less_taken_up": {"O2(g)": -25, "CO2(g)": 15, "H2O(g)": 6.9}, "left_after_its_purge": {"O*": 13}}, {"dose": "H2", "gases_given_off_less_taken_up": {"H2(g)": -14, "H2O(g)": 13}, "left_after_its_purge": {"H*": 0.42}}]}, "simulated_window_up_to_400_°C": {"rev-vdW-DF2": "50 to 75 and 125 to 275 °C", "r²SCAN+rVV10": "50 to 300 °C", "optB88-vdW": "50 and 150 to 225 °C", "RPBE": "none", "agreement": "The functionals disagree on whether there is one.", "rev-vdW-DF2, if every adsorbate crowds every other": "200 to 275 °C", "rev-vdW-DF2, if the steps whose tops weren't found have no barrier": "50 to 75 and 125 to 275 °C", "what the precursor's own deposition leaves of each window if its carbon can also become graphite with no barrier": {"rev-vdW-DF2": "50 to 75 and 125 to 150 °C", "r²SCAN+rVV10": "50 to 175 °C", "optB88-vdW": "50 and 150 to 175 °C"}, "caveat": "Within rev-vdW-DF2's window, a long dose of the precursor by itself favours solid C. It might go on decomposing on that solid, which the model can't show, so a real window may end far lower.", "solids_within_a_cycle": "At 175 °C rev-vdW-DF2 favours solid C after Ir(CH2CHCH2)(CO)3, by 1.33 eV an atom; and IrO2 after O2, by 0.53 eV an atom. The model keeps such atoms on top, for another dose to remove, so a real film may be less pure, or that solid.", "self-limited growth, without the window's other conditions": {"rev-vdW-DF2": "50 to 275 °C", "r²SCAN+rVV10": "50 to 300 °C", "optB88-vdW": "50 to 225 °C", "RPBE": "none"}}}